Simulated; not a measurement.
{"conductor": "Ir (fcc)", "boundary": "Σ11 (113)[1-10] symmetric tilt boundary", "disorientation_deg": 50.5, "guest": "Zn", "series": ["The resistance that guests add to the Σ11 (113)[1-10] symmetric tilt boundary of Ir (fcc)", "The resistance that Zn adds to conductors' grain boundaries"], "method": "Landauer transmission at zero bias between two semi-infinite perfect crystals, from plane-wave PAW DFT in our DFT code, in r²SCAN, PBEsol, LAK (the meta-GGA of Lebeda, Aschebrock and Kümmel) and PBEsol+SOC (with spin–orbit coupling), all on one structure. The junction's potential comes from a slab of 43 atoms, with about 15 Å or more of each crystal, k-points that span 38 Å or more, a Gaussian smearing of 0.1 eV and no search for lower electronic states. Each crystal's potential comes from a bulk run of its own. The plane waves fade out smoothly around 570 eV in r²SCAN, 330 eV in PBEsol, 570 eV in LAK and 330 eV in PBEsol+SOC. The conductance per area, G, is averaged over the electrons' energies at 300 K, with the atoms at rest, and is summed over 1,507 inequivalent k-points in r²SCAN, which the program refined. With G₁ and G₂ the perfect crystals' ballistic conductances, the specific resistance is 1/G − (1/G₁ + 1/G₂)/2, a formula that takes the arriving electrons' directions to be randomised. 1 fΩ m² is 10⁻¹⁵ Ω m². Those sizes and methods are of the cell with 8.16 guests per nm². The clean boundary has the same cutoffs, in its own repeat.", "structure_found_by": "The clean boundary is flat, ordered and at 0 K. 2,755 trials on interatomic potentials, ranked by the learned potential PET-MAD, proposed its forms. r²SCAN relaxed the best in a periodic bicrystal, whose boundaries are about 13 Å apart, and this is the lowest that ended soundly, or the simplest that ties with it. It was then set between two perfect crystals at r²SCAN's lattice, which were held at the offset of that bicrystal's grains, and r²SCAN relaxed the 20 Å between them again, in a slab with about 7 Å or more of each. At 1.17 guests per nm², a learned potential proposed the guest's sites, r²SCAN relaxed 4 of them, and the lowest sound one was taken. Each denser cell starts from that site in a smaller repeat, with no new search, so it needn't be the lowest form at its coverage, and whether it would form wasn't calculated. Every cell was relaxed as a bicrystal with guests at one of its two boundaries, whose grains could part and slide, and then between perfect crystals as the clean one was. The guests are an ordered array, and not a random one. The dilute guest had no moment over 0.1 μB, so no cell has spin.", "tests": "On 15 ordered grain boundaries in 11 conductors, 25 Å of each crystal in the slab changed the resistance by at most 0.5%. Relaxing a region about 10 Å thicker around each of those boundaries changed its resistance by at most 2%. As a second code, SIESTA with TBtrans repeated 200 of our smaller ordered boundaries in PBEsol, on the same structures and by the same formula. Of those, 95 had a guest, and 183 were drawn at random. It gave no result on 2 more. Our DFT code's whole resistance differed from SIESTA's by a median 1.3%, and by at most 20%. In seven null tests, in which the guest was the host's own atom in a shaken supercell, the resistance came within 1.5% of the clean boundary's, and our margin for a real change is twice that. Without the refined run, what the guests add in the main method moved by a median 0.2% of the clean boundary's resistance, and by at most 3%, in 51 cells of 19 cases. A null test at copper's coherent twin was then 3.6% off, so without that run the margin is 7% at a boundary that reflects under a tenth.", "lab_check": "We found no usable measurement of what a known amount of an impurity adds to a boundary's resistance. On elemental metals' clean boundaries this method missed its lab check, as in earlier studies, since real polycrystals resisted up to several times as much.", "the_dilute_site": {"about": "In r²SCAN, PBEsol and RPBE, on r²SCAN's structures, scaled to each method's lattice, at a fixed length and at 0 K. A negative energy favours the boundary over the guest's lowest site in the bulk. In 20 tests, twice the area moved such an energy by about 0.04 eV on average (3 to 6% of the mean size), and by 0.2 eV at most. The lab check above isn't of these energies.", "sort": "in place of Ir", "distance_from_the_boundary's_plane_A": 1.27, "segregation_energy_eV": {"r²SCAN": -0.25, "PBEsol": -0.26, "RPBE": -0.23}}, "by_coverage": [{"guests_per_nm2": 1.17, "guests'_spacing_along_their_rows_and_between_those_A": [9.0, 9.5], "doubts": ["Some of these results are doubtful; see the notes after them."], "results": {"r²SCAN": {"specific_resistance_fOhm_m2": 0.357, "conductance_per_fOhm_m2": 1.179, "perfect_crystal's_ballistic_conductance_per_fOhm_m2": 2.04, "percent_of_channels_reflected": 42.1, "program's_estimate_of_the_k_sum's_error_in_the_conductance_percent": 0.8}, "PBEsol": {"specific_resistance_fOhm_m2": 0.351, "conductance_per_fOhm_m2": 1.192, "perfect_crystal's_ballistic_conductance_per_fOhm_m2": 2.05, "percent_of_channels_reflected": 41.9, "program's_estimate_of_the_k_sum's_error_in_the_conductance_percent": 0.8}, "LAK": {"specific_resistance_fOhm_m2": 0.375, "conductance_per_fOhm_m2": 1.145, "perfect_crystal's_ballistic_conductance_per_fOhm_m2": 2.0, "percent_of_channels_reflected": 42.9, "program's_estimate_of_the_k_sum's_error_in_the_conductance_percent": 0.8}, "PBEsol+SOC": {"specific_resistance_fOhm_m2": 0.399, "conductance_per_fOhm_m2": 1.093, "perfect_crystal's_ballistic_conductance_per_fOhm_m2": 1.94, "percent_of_channels_reflected": 43.6, "program's_estimate_of_the_k_sum's_error_in_the_conductance_percent": 1.0}}, "clean_boundary's_specific_resistance_fOhm_m2": {"r²SCAN": 0.284, "PBEsol": 0.279, "LAK": 0.298, "PBEsol+SOC": 0.328}, "added_resistance_fOhm_m2": {"r²SCAN": 0.073, "PBEsol": 0.073, "LAK": 0.076, "PBEsol+SOC": 0.071}, "added_as_percent_of_the_clean": {"r²SCAN": 26, "PBEsol": 26, "LAK": 26, "PBEsol+SOC": 22}, "agreement": "All 4 methods with a value have it raise the resistance, by 22% to 26%.", "in_r²SCAN": {"guest's_neighbours_within_1.25_times_its_shortest_bonds_A": {"Ir": [2.55, 2.68, 2.68, 2.7, 2.7, 2.71, 2.73, 2.73, 2.77, 2.77, 2.79]}, "widening_over_the_clean_boundary_A": -0.01, "grains'_slide_from_the_start_A": 0.0, "largest_change_in_a_distance_under_3.5_A_from_the_start_A": 0.01, "guest's_Bader_charge_e": 0.67}, "notes_on_the_results": {"doubts": ["In r²SCAN and PBEsol and LAK and PBEsol+SOC this cell or the clean one lacks the second, refined self-consistent run, so their difference is less sure."]}}, {"guests_per_nm2": 2.72, "guests'_spacing_along_their_rows_and_between_those_A": [6.1, 6.0], "doubts": ["Some of these results are doubtful; see the notes after them."], "results": {"r²SCAN": {"specific_resistance_fOhm_m2": 0.471, "conductance_per_fOhm_m2": 1.039, "perfect_crystal's_ballistic_conductance_per_fOhm_m2": 2.04, "percent_of_channels_reflected": 49.0, "program's_estimate_of_the_k_sum's_error_in_the_conductance_percent": 0.9}, "PBEsol": {"specific_resistance_fOhm_m2": 0.462, "conductance_per_fOhm_m2": 1.052, "perfect_crystal's_ballistic_conductance_per_fOhm_m2": 2.05, "percent_of_channels_reflected": 48.6, "program's_estimate_of_the_k_sum's_error_in_the_conductance_percent": 0.9}, "LAK": {"specific_resistance_fOhm_m2": 0.492, "conductance_per_fOhm_m2": 1.009, "perfect_crystal's_ballistic_conductance_per_fOhm_m2": 2.01, "percent_of_channels_reflected": 49.7, "program's_estimate_of_the_k_sum's_error_in_the_conductance_percent": 0.9}, "PBEsol+SOC": {"specific_resistance_fOhm_m2": 0.5, "conductance_per_fOhm_m2": 0.9841, "perfect_crystal's_ballistic_conductance_per_fOhm_m2": 1.94, "percent_of_channels_reflected": 49.2, "program's_estimate_of_the_k_sum's_error_in_the_conductance_percent": 0.9}}, "clean_boundary's_specific_resistance_fOhm_m2": {"r²SCAN": 0.284, "PBEsol": 0.279, "LAK": 0.298, "PBEsol+SOC": 0.328}, "added_resistance_fOhm_m2": {"r²SCAN": 0.187, "PBEsol": 0.184, "LAK": 0.194, "PBEsol+SOC": 0.171}, "added_as_percent_of_the_clean": {"r²SCAN": 66, "PBEsol": 66, "LAK": 65, "PBEsol+SOC": 52}, "agreement": "All 4 methods with a value have it raise the resistance, by 52% to 66%.", "in_r²SCAN": {"guest's_neighbours_within_1.25_times_its_shortest_bonds_A": {"Ir": [2.55, 2.69, 2.69, 2.7, 2.7, 2.72, 2.73, 2.73, 2.77, 2.77, 2.78]}, "widening_over_the_clean_boundary_A": -0.02, "grains'_slide_from_the_start_A": 0.0, "largest_change_in_a_distance_under_3.5_A_from_the_start_A": 0.05, "guest's_Bader_charge_e": 0.66}, "notes_on_the_results": {"doubts": ["In r²SCAN and PBEsol and LAK and PBEsol+SOC this cell or the clean one lacks the second, refined self-consistent run, so their difference is less sure."]}}, {"guests_per_nm2": 8.16, "guests'_spacing_along_their_rows_and_between_those_A": [2.7, 4.5], "doubts": ["Some of these results are doubtful; see the notes after them."], "results": {"r²SCAN": {"specific_resistance_fOhm_m2": 0.708, "conductance_per_fOhm_m2": 0.8343, "perfect_crystal's_ballistic_conductance_per_fOhm_m2": 2.04, "percent_of_channels_reflected": 59.1, "program's_estimate_of_the_k_sum's_error_in_the_conductance_percent": 0.7}, "PBEsol": {"specific_resistance_fOhm_m2": 0.683, "conductance_per_fOhm_m2": 0.8542, "perfect_crystal's_ballistic_conductance_per_fOhm_m2": 2.05, "percent_of_channels_reflected": 58.4, "program's_estimate_of_the_k_sum's_error_in_the_conductance_percent": 0.7}, "LAK": {"specific_resistance_fOhm_m2": 0.742, "conductance_per_fOhm_m2": 0.8061, "perfect_crystal's_ballistic_conductance_per_fOhm_m2": 2.01, "percent_of_channels_reflected": 59.8, "program's_estimate_of_the_k_sum's_error_in_the_conductance_percent": 0.7}, "PBEsol+SOC": {"specific_resistance_fOhm_m2": 0.711, "conductance_per_fOhm_m2": 0.8147, "perfect_crystal's_ballistic_conductance_per_fOhm_m2": 1.94, "percent_of_channels_reflected": 58.0, "program's_estimate_of_the_k_sum's_error_in_the_conductance_percent": 0.7}}, "clean_boundary's_specific_resistance_fOhm_m2": {"r²SCAN": 0.284, "PBEsol": 0.279, "LAK": 0.298, "PBEsol+SOC": 0.328}, "added_resistance_fOhm_m2": {"r²SCAN": 0.423, "PBEsol": 0.405, "LAK": 0.444, "PBEsol+SOC": 0.383}, "added_as_percent_of_the_clean": {"r²SCAN": 149, "PBEsol": 145, "LAK": 149, "PBEsol+SOC": 117}, "agreement": "All 4 methods with a value have it raise the resistance, by 117% to 149%.", "in_r²SCAN": {"guest's_neighbours_within_1.25_times_its_shortest_bonds_A": {"Ir": [2.53, 2.65, 2.66, 2.66, 2.68, 2.68, 2.72, 2.83, 2.83], "Zn": [2.72, 2.72]}, "widening_over_the_clean_boundary_A": -0.07, "grains'_slide_from_the_start_A": 0.07, "largest_change_in_a_distance_under_3.5_A_from_the_start_A": 0.07, "guest's_Bader_charge_e": 0.58}, "notes_on_the_results": {"doubts": ["In r²SCAN and PBEsol and LAK and PBEsol+SOC this cell or the clean one lacks the second, refined self-consistent run, so their difference is less sure.", "In the transmission's longer slab r²SCAN leaves a force of 0.10 eV/Å on a relaxed atom."]}}], "the_boundary": {"about": "In r²SCAN, for the clean boundary in the periodic bicrystal. A bond joins atoms within 3.28 Å. An atom is disturbed if its neighbours lie, as a root mean square, over a tenth of the shortest bond from their places in either grain.", "lattice_constants_A": [3.845, 3.845, 3.845], "energy_J_m2": 0.605, "excess_volume_A3_per_A2": 0.13, "repeat's_area_A2": 12.3, "the_boundary's_plane_is": "a mirror", "disturbed_atoms_per_nm2": 24.5, "net_bonds_missing_per_nm2": 8.2, "shortest_distances_A": {"bicrystal": {"Ir–Ir": 2.58}, "bulk": {"Ir–Ir": 2.72}}}, "structure_at_8.16_guests_per_nm2": {"guest's_place_among_the_atoms_between_counted_from_0": 7, "repeat_in_the_plane_A": [[2.7188, 0.0, 0.0], [1.3594, 4.5086, 0.0]], "lower_crystal": {"fills_the_heights_below_A": 2.96, "vectors_A": [[-2.7188, 0.0, 0.0], [1.3594, -4.5086, 0.0], [1.3594, -2.0494, 1.1593]], "atoms_A": [["Ir", 2.038, 3.492, 7.018]]}, "atoms_between_A": [["Ir", 0.679, 0.623, 3.545], ["Ir", 3.398, 3.084, 4.71], ["Ir", 2.039, 1.034, 5.86], ["Ir", 2.039, 3.487, 7.004], ["Ir", 0.679, 1.45, 8.214], ["Ir", 3.398, 3.916, 9.302], ["Ir", 2.039, 1.872, 10.518], ["Zn", 2.039, 4.313, 11.555], ["Ir", 0.68, 2.199, 12.849], ["Ir", 2.039, 4.243, 14.084], ["Ir", 2.039, 1.774, 15.148], ["Ir", 3.399, 3.822, 16.375], ["Ir", 0.68, 1.367, 17.513], ["Ir", 2.039, 3.417, 18.662], ["Ir", 2.039, 0.962, 19.832], ["Ir", 3.399, 3.009, 20.994], ["Ir", 0.68, 0.55, 22.142]], "upper_crystal": {"fills_the_heights_above_A": 22.734, "vectors_A": [[2.7188, 0.0, 0.0], [-1.3594, 4.5086, 0.0], [-1.3594, 2.0494, 1.1593]], "atoms_A": [["Ir", 2.039, 3.422, 18.677]]}}, "run_times": ["r²SCAN relaxation between two leads, in our DFT code, 2 runs (29 atoms): 38 to 125 s each on 16 vCPUs (AMD EPYC, AMD EPYC 9755).", "r²SCAN relaxation of a bicrystal and its third vector, in our DFT code (154 atoms): 487 s on 32 vCPUs (AMD EPYC 9755).", "r²SCAN relaxation of a bicrystal and its third vector, in our DFT code (154 atoms): 13 s on one H200.", "r²SCAN relaxation between two leads, in our DFT code, 2 runs (87 to 203 atoms): 463 to 1,136 s each on 32 vCPUs (AMD EPYC 9755, Intel Xeon).", "r²SCAN transmission in our DFT code (301 atoms): 623 s on one H100.", "PBEsol transmission in our DFT code (301 atoms): 442 s on one H100.", "LAK transmission in our DFT code (301 atoms): 644 s on one H100.", "PBEsol+SOC transmission in our DFT code, 2 runs (129 to 301 atoms): 522 to 4,168 s each on one H100.", "r²SCAN transmission in our DFT code, 2 runs (43 atoms): 221 to 1,240 s each on 16 vCPUs (AMD EPYC, Intel Xeon 6975P-C).", "PBEsol transmission in our DFT code, 2 runs (43 atoms): 133 to 673 s each on 16 vCPUs (AMD EPYC, Intel Xeon 6975P-C).", "LAK transmission in our DFT code, 2 runs (43 atoms): 226 to 1,004 s each on 16 vCPUs (AMD EPYC, Intel Xeon 6975P-C).", "PBEsol+SOC transmission in our DFT code, 2 runs (43 atoms): 1,476 to 1,533 s each on 32 vCPUs (Intel Xeon).", "r²SCAN relaxation of a bicrystal and its third vector, in our DFT code, 4 runs (22 to 66 atoms): 23 to 308 s each on 16 vCPUs (AMD EPYC, AMD EPYC 9755).", "r²SCAN transmission in our DFT code (129 atoms): 2,991 s on 32 vCPUs (AMD EPYC 9755).", "PBEsol transmission in our DFT code (129 atoms): 2,207 s on 32 vCPUs (AMD EPYC 9755).", "LAK transmission in our DFT code (129 atoms): 1,593 s on 32 vCPUs (AMD EPYC)."]}